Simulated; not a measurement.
{"series": "Knocking Zn, kicked with one shared ligand, off bare wurtzite ZnO(10-10), along the normal, after a modification (O replaced by 2 Cl)", "what_changes": "the coverage, and with it the site", "about": "These values are gathered from the members' own records, and the series may have further members that aren't given here. A pair of members is compared in the methods that have both. The methods disagree on it if two put it in opposite orders, each by more than any stated margin, and it's otherwise too close to tell if one is within that margin. Signs are counted likewise. A percentage is null where the mean size is within the margin. Agreement between methods doesn't show that they're right.", "quantities": [{"quantity": "the least kick that takes it off, in eV", "methods_and_checks": ["Molecular dynamics in r²SCAN in VASP, on few k-points, with each threshold found to within 3%. Where surfaces are compared, each has one site, chosen for its few bonds to the host, and beside a foreign atom if any is. It needn't be the easiest site. A group's atoms all get the same velocity, and the threshold for a recoil of just one of them could be quite different. A sample was searched again in other functionals. Three thresholds in r²SCAN were checked against electron-beam damage. A threshold's largest part is the energy to free an atom, which was checked by 24 elements' cohesive energies, without zero-point or spin–orbit terms. In r²SCAN those are a mean of 0.36 eV (6%) off, and the differences between elements 0.51 eV (25%), of which 94% have the right sign. The three thresholds meet the marks that were set beforehand, and those differences miss theirs, of 20%. Neither check has a surface of this sort, so it's unchecked."], "members": [{"member": "1 in the cell, or 0.7 per nm²: ZnCl from atom 116, with 4 bonds to Cl, O and Zn", "note": "ZnCl₂ leaves. Its own record lists doubts.", "r²SCAN": 6.93}, {"member": "2 in the cell, or 1.5 per nm²: ZnCl from atom 101, with 5 bonds to Cl, O and Zn", "note": "ZnCl₂ leaves. It probably has to squeeze past another atom.", "r²SCAN": 6.31}, {"member": "6 in the cell, or 4.5 per nm²: ZnCl from atom 89, with 4 bonds to Cl, O and Zn", "note": "Zn₂Cl₄ leaves. Its own record lists doubts.", "r²SCAN": 9.01}]}, {"quantity": "the frozen removal energy, in eV", "methods_and_checks": ["In VASP, on few k-points. The energy to take the kicked atoms far away with every atom frozen, theirs and the slab's, as single points on the r²SCAN structure. The slab and the free atoms are each neutral, and each the lowest that a few starting spins led to. The other methods start from r²SCAN's electronic states, and only rVV10 has long-range dispersion. Nothing relaxes, so it's more than a desorption energy. It can't be measured."], "members": [{"member": "1 in the cell, or 0.7 per nm²: ZnCl from atom 116, with 4 bonds to Cl, O and Zn", "note": "Its own record lists doubts.", "r²SCAN": 5.95, "r²SCAN+rVV10": 6.26, "PBEsol": 5.72, "RPBE": 4.2, "HSE06": 6.18}, {"member": "2 in the cell, or 1.5 per nm²: ZnCl from atom 101, with 5 bonds to Cl, O and Zn", "r²SCAN": 7.08, "r²SCAN+rVV10": 7.51, "PBEsol": 6.84, "RPBE": 4.89, "HSE06": 6.92}, {"member": "6 in the cell, or 4.5 per nm²: ZnCl from atom 89, with 4 bonds to Cl, O and Zn", "note": "Its own record lists doubts.", "r²SCAN": 6.34, "r²SCAN+rVV10": 6.63, "PBEsol": 6.14, "RPBE": 4.75, "HSE06": 6.44}], "agreement": {"margin": 0.1, "all methods": {"on_each_member's_sign": {"agree": 3, "disagree": 0}, "on_each_pair's_order": {"agree": 3, "disagree": 0}}, "r²SCAN+rVV10 against r²SCAN": {"on_each_member's_sign": {"agree": 3, "disagree": 0}, "on_each_pair's_order": {"agree": 3, "disagree": 0}, "mean_difference": 0.343, "mean_absolute_difference_as_percent_of_the_mean_size": 5.3, "mean_absolute_difference_in_changes_between_members_as_percent_of_their_mean_size": 12.4}, "PBEsol against r²SCAN": {"on_each_member's_sign": {"agree": 3, "disagree": 0}, "on_each_pair's_order": {"agree": 3, "disagree": 0}, "mean_difference": -0.223, "mean_absolute_difference_as_percent_of_the_mean_size": 3.5, "mean_absolute_difference_in_changes_between_members_as_percent_of_their_mean_size": 3.5}, "RPBE against r²SCAN": {"on_each_member's_sign": {"agree": 3, "disagree": 0}, "on_each_pair's_order": {"agree": 3, "disagree": 0}, "mean_difference": -1.84, "mean_absolute_difference_as_percent_of_the_mean_size": 28.5, "mean_absolute_difference_in_changes_between_members_as_percent_of_their_mean_size": 53.1}, "HSE06 against r²SCAN": {"on_each_member's_sign": {"agree": 3, "disagree": 0}, "on_each_pair's_order": {"agree": 3, "disagree": 0}, "mean_difference": 0.0567, "mean_absolute_difference_as_percent_of_the_mean_size": 2.5, "mean_absolute_difference_in_changes_between_members_as_percent_of_their_mean_size": 34.5}}}]}